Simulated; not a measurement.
{"formula": "MnZn6Al", "space_group": "P4/mmm", "property": "altermagnetism and spin splitting", "method": {"name": "r²SCAN", "program": "dft", "known_error": "Its classing of a given order agreed with a second analysis for all 137 antiferromagnets in our tests, so it is as sure as the calculated order and structure."}, "notes": ["The remaining notes are on the crystal's structure and ground state.", "r²SCAN can give a metal moments that are too large, or that the real one lacks, and can choose the wrong order."], "caution": "The crystal's structure or ground state is in some doubt; see the notes after the results.", "values": {"is_altermagnet": false, "largest_spin_moment_within_a_sphere_μB": 3.71}, "structure": {"cell": {"a": 5.459, "c": 3.863}, "sites": [["Mn", "1a", 0, 0, 0], ["Zn", "2f", 0, 0.5, 0], ["Zn", "4k", 0.2462, 0.2462, 0.5], ["Al", "1c", 0.5, 0.5, 0]], "relaxed_in": "r²SCAN", "starting_structure": "a calculated one from the Alexandria database"}, "ground_state": {"method": "r²SCAN", "program": "dft", "energy_above_hull_meV_per_atom": 72, "magnetic_order": "antiferromagnetic"}, "notes_on_the_results": {"notes": ["In the calculated order, spins are opposed in all of the Mn–Mn pairs at 3.86 Å and in half at 5.46 Å. The real crystal's pattern can be another.", "It isn't an altermagnet, since a translation takes one spin's atoms to the other's, which makes the two spins' bands the same at every k-point. None of the orders that were searched is one.", "The remaining notes are on the crystal's structure and ground state.", "In its magnetic order, a distortion strains the crystal by up to 1.3%, which is averaged out in the structure that is given."]}}